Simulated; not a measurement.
{"title": "The resistivity that dilute Zn adds to CoSi", "method": "Plane-wave PAW DFT in our DFT code, at 570 eV with a Fermi–Dirac smearing of 0.1 eV. In a small cell of 64 sites, r²SCAN relaxed each defect from one or more shaken starts with no symmetry, and the lowest end was searched for lower electronic and magnetic states in each functional but LAK, which is run without spin, and only where r²SCAN finds no moment. A moment that gains under 0.01 eV is dropped. That form, and up to two within 0.2 eV of it, were then relaxed with their symmetry held in a large cell of 216 sites at the crystal's own lattice, which chose between them. The resistivity is that of a lone defect in the infinite metal, to all orders in the large cell's self-consistent potential (on 5×5×5 k-points), and is averaged over its equivalent sites and orientations. One at.% is one defect for each 100 of the crystal's atoms. The final runs, which give the resistivities, moments and energies (but for those of the next lowest ends), have a smearing of 0.03 eV instead, unless a doubt says otherwise. They start from the structures and moments that were found with 0.1 eV, and have no spin where there were no moments. PBEsol, RPBE and LAK take the same structure, scaled to their own volume of the crystal. It's the cold, dilute limit, with no phonons, clusters or Kondo effect, and with no spin–orbit coupling unless that is named.", "our tests": "In our r²SCAN tests on about ten symmetric defects in six good metals, a denser mesh or a smearing of 0.04 eV changed the resistivity by at most 2%, and a cell of half the size by at most 4% (or 5% for one very weak scatterer). On 28 impurities' places, about twice as many fresh starts of the same kinds found nothing lower by more than about 0.01 eV, but other kinds of start often did. The functionals' spread is no bound on the error. In the cases that have a smearing of 0.03 eV and a denser mesh, one or three fewer divisions changed about 1,000 resistivities with no moment by a median 0.1%, and none by over 10%. Of those with a moment, they changed 2 of 164 in compounds by over 10%, and 8 of 57 in elements. In nonmagnetic hosts they changed the cells' moments by a median 6%, and about one in six by over 20%. The lab check had a smearing of 0.1 eV. Where H, B, C, N, O, F, P, S, Cl or Ar stands for a host atom, it was also searched from farther off that site. That found a lower form or pair at about one site in five, as their records say. Other guests had that search only in a few roomy hosts. About 600 of the searched sites also had a wider search in VASP, which led to a still lower form or pair at about 4% of them, so some of the rest probably have one too.", "lab check": "This method passed its lab check on elemental metals. The main method differed from the measured residual resistivities of 67 solutes and vacancies, in 12 elemental metals, by 30% on average, where our limit for passing is 35%. The 6 vacancies were off by a factor of 1.6 on average (5 too high), and the 12 solutes in cobalt by a factor of 1.6 on average (11 too low). The worst was a magnetic solute, too low by a factor of 4.9 in r²SCAN, but within a quarter in three other functionals. The main method differed from 6 less certain values, among them Ru's only two, by a factor of 2.3 on average. We found no measurement for Rh, Ir or a compound.", "host": {"formula": "CoSi", "structure": "B20", "space group": "P2_13 (198)", "a, b and c in r²SCAN, Å": [4.383, 4.383, 4.383]}, "defects": [{"defect": "Zn on the Co site", "the added resistivity in the dilute limit, in µΩ·cm per at.%, as a mean over directions": {"r²SCAN": 774.0, "PBEsol": 647.0, "RPBE": 624.0, "LAK": 932.0}, "the methods' range, as % of their mean": 41, "that resistivity from the small cell, in r²SCAN": {"relaxed": 1470.0, "with the host's atoms left on their sites": 1720.0}, "the relaxed defect, in r²SCAN": {"nearest atoms' distances from it, Å (and those of their sites in the perfect crystal)": ["1 Si at 2.42 (2.35)", "3 Si at 2.45 (2.33)", "3 Si at 2.51 (2.36)", "3 Co at 2.59 (2.67)", "3 Co at 2.68 (2.73)"], "largest move of a host atom, Å": 0.16, "distance from the site's middle, Å": 0.06, "swelling of the crystal at a fixed number of sites, Å³, from the stress": 5.4, "Bader charge, e": 0.24, "host atoms' median Bader charges, e": {"Co": -0.52, "Si": 0.52}}, "search": {"starts": 1}, "doubts": ["Some of these results are doubtful; see the notes after them."], "notes_on_the_results": {"doubts": ["Defects add very much in this crystal, as they do in semimetals. The value is only the slope at vanishing concentration, with the pure, cold crystal's Fermi level. A whole at.% would shift and blur the bands, and may add far less, as it may at room temperature.", "The small cell's value is 90% higher, so the large one's may not have converged.", "Its r²SCAN energy of formation is about 0.3 eV lower than in the small cell, and so may not have converged.", "In r²SCAN, PBEsol, RPBE and LAK the program warns that the defect's disturbance fills the supercell."]}}, {"defect": "Zn on the Si site", "the added resistivity in the dilute limit, in µΩ·cm per at.%, as a mean over directions": {"r²SCAN": 210.0, "PBEsol": 164.0, "RPBE": 169.0, "LAK": 302.0}, "the methods' range, as % of their mean": 65, "that resistivity from the small cell, in r²SCAN": {"relaxed": 245.0, "with the host's atoms left on their sites": 283.0}, "the relaxed defect, in r²SCAN": {"nearest atoms' distances from it, Å (and those of their sites in the perfect crystal)": ["1 Co at 2.38 (2.30)", "3 Co at 2.40 (2.31)", "3 Co at 2.48 (2.40)", "3 Si at 2.67 (2.71)", "3 Si at 2.68 (2.72)"], "largest move of a host atom, Å": 0.09, "swelling of the crystal at a fixed number of sites, Å³, from the stress": 3.1, "Bader charge, e": 0.31, "host atoms' median Bader charges, e": {"Co": -0.52, "Si": 0.52}}, "search": {"starts": 1}, "doubts": ["Some of these results are doubtful; see the notes after them."], "notes_on_the_results": {"doubts": ["Defects add very much in this crystal, as they do in semimetals. The value is only the slope at vanishing concentration, with the pure, cold crystal's Fermi level. A whole at.% would shift and blur the bands, and may add far less, as it may at room temperature.", "The small cell's value is 17% higher, so the large one's may not have converged."]}}], "where it sits": {"about": "Each place's energy over the lowest one's, in eV, with any host atom that it replaces returned to the crystal. Vibrations are left out, and this doesn't say how much dissolves. The energies depend on the host's chemical potentials, and are given at the two outer bounds, where one of its own point defects costs nothing. A compound that forms a second phase first can stop an eV or more short of either. A functional is left out if those defects lack it, or if in it they would form by themselves. A place that is lowest at both bounds is lowest at any composition, and otherwise these don't settle it.", "at the bound that is rich in Co": {"on the Co site": {"r²SCAN": 2.6, "PBEsol": 3.05, "RPBE": 2.72}, "on the Si site": {"r²SCAN": 0.0, "PBEsol": 0.0, "RPBE": 0.0}}, "at the bound that is rich in Si": {"on the Co site": {"r²SCAN": 0.0, "PBEsol": 0.0, "RPBE": 0.0}, "on the Si site": {"r²SCAN": 0.64, "PBEsol": 0.95, "RPBE": 0.65}}, "halfway between those": {"on the Co site": {"r²SCAN": 0.98, "PBEsol": 1.05, "RPBE": 1.03}, "on the Si site": {"r²SCAN": 0.0, "PBEsol": 0.0, "RPBE": 0.0}}}, "series": ["The resistivity of Zn in place of an atom in conductors for wiring (those whose own defects typically add over 60 µΩ·cm per at.%)", "The resistivity of foreign atoms on the Co site of CoSi", "The resistivity of foreign atoms on the Si site of CoSi"], "structures, in r²SCAN": {"crystal": {"primitive vectors, Å": [[4.3829, 0.0, 0.0], [0.0, 4.3829, 0.0], [0.0, 0.0, 4.3829]], "atoms, Å": ["Co 0.6382 0.6382 0.6382", "Co 1.5533 3.7447 2.8296", "Co 3.7447 2.8296 1.5533", "Co 2.8296 1.5533 3.7447", "Si 3.6974 3.6974 3.6974", "Si 2.877 0.6855 1.5059", "Si 0.6855 1.5059 2.877", "Si 1.5059 2.877 0.6855"], "supercell, in primitive vectors": [[3, 0, 0], [0, 3, 0], [0, 0, 3]]}, "Zn on the Co site": {"place in the crystal, Å": [0.638, 0.638, 0.638], "nearest atoms, from there": ["Zn 0.035 0.035 0.035", "Si -1.363 -1.363 -1.363", "Si 0.051 0.888 -2.263", "Si 0.888 -2.263 0.051", "Si -2.263 0.051 0.888", "Si 2.38 0.051 0.937", "Si 0.051 0.937 2.38", "Si 0.937 2.38 0.051", "Co 2.129 0.911 -1.218", "Co 0.911 -1.218 2.129", "Co -1.218 2.129 0.911", "Co 0.886 -1.268 -2.147", "Co -2.147 0.886 -1.268", "Co -1.268 -2.147 0.886", "Si 3.051 -1.325 -1.314", "Si -1.314 3.051 -1.325", "Si -1.325 -1.314 3.051", "Co 0.915 3.112 -2.198", "Co 3.112 -2.198 0.915", "Co -2.198 0.915 3.112", "Co 0.913 3.124 2.218", "Co 3.124 2.218 0.913", "Co 2.218 0.913 3.124", "Si 0.038 -3.532 -2.148", "Si -2.148 0.038 -3.532", "Si -3.532 -2.148 0.038"]}, "Zn on the Si site": {"place in the crystal, Å": [3.697, 3.697, 3.697], "nearest atoms, from there": ["Zn -0.004 -0.004 -0.004", "Co 1.37 1.37 1.37", "Co -2.229 0.044 -0.903", "Co 0.044 -0.903 -2.229", "Co -0.903 -2.229 0.044", "Co 0.062 -0.896 2.311", "Co -0.896 2.311 0.062", "Co 2.311 0.062 -0.896", "Si -2.159 -0.814 1.34", "Si -0.814 1.34 -2.159", "Si 1.34 -2.159 -0.814", "Si -0.796 1.36 2.167", "Si 2.167 -0.796 1.36", "Si 1.36 2.167 -0.796", "Co -3.058 1.325 1.323", "Co 1.323 -3.058 1.325", "Co 1.325 1.323 -3.058", "Si -0.821 -3.014 2.193", "Si -3.014 2.193 -0.821", "Si 2.193 -0.821 -3.014", "Si -0.825 -3.019 -2.195", "Si -3.019 -2.195 -0.825", "Si -2.195 -0.825 -3.019", "Co -2.137 0.05 3.507", "Co 0.05 3.507 -2.137", "Co 3.507 -2.137 0.05"]}}, "run_times": ["r²SCAN relaxation of the perfect crystal in our DFT code (8 atoms): 13 s on 8 vCPUs (AMD EPYC).", "r²SCAN relaxations from several starts, without symmetry, in our DFT code, 2 runs (64 atoms): 594 to 973 s each on 16 vCPUs (Intel Xeon 6975P-C).", "r²SCAN search for lower electronic states in our DFT code, 2 runs (64 atoms): 520 to 1,375 s each on 16 vCPUs (AMD EPYC 9755, Intel Xeon 6975P-C).", "PBEsol stresses of the perfect crystal, for its volume, in our DFT code (8 atoms): 18 s on 8 vCPUs (AMD EPYC).", "PBEsol search for lower electronic states in our DFT code, 2 runs (64 atoms): 199 to 265 s each on 16 vCPUs (AMD EPYC, Intel Xeon 6975P-C).", "RPBE stresses of the perfect crystal, for its volume, in our DFT code (8 atoms): 19 s on 8 vCPUs (AMD EPYC).", "RPBE search for lower electronic states in our DFT code, 2 runs (64 atoms): 214 to 521 s each on 16 vCPUs (Intel Xeon, Intel Xeon 6975P-C).", "r²SCAN relaxation in our DFT code, 2 runs (216 atoms): 403 to 466 s each on 16 vCPUs (Intel Xeon, Intel Xeon 6975P-C).", "r²SCAN residual resistivity in our DFT code, 8 runs (64 to 216 atoms): 13 to 41 s each on one H100.", "r²SCAN single point on the perfect supercell in our DFT code, 2 runs (64 to 216 atoms): 18 to 170 s each on 16 vCPUs (Intel Xeon).", "r²SCAN single point on the perfect supercell in our DFT code (216 atoms): 10 s on one H100.", "PBEsol residual resistivity in our DFT code, 4 runs (216 atoms): 30 to 65 s each on one H100.", "PBEsol single point on the perfect supercell in our DFT code (216 atoms): 205 s on 16 vCPUs (Intel Xeon).", "PBEsol single point on the perfect supercell in our DFT code (216 atoms): 46 s on one H100.", "RPBE residual resistivity in our DFT code, 4 runs (216 atoms): 32 to 64 s each on one H100.", "RPBE single point on the perfect supercell in our DFT code (216 atoms): 93 s on 16 vCPUs (Intel Xeon).", "RPBE single point on the perfect supercell in our DFT code (216 atoms): 13 s on one H100.", "LAK stresses of the perfect crystal, for its volume, in our DFT code (8 atoms): 24 s on 8 vCPUs (AMD EPYC).", "LAK residual resistivity in our DFT code, 4 runs (216 atoms): 38 to 74 s each on one H100.", "r²SCAN stresses of the perfect crystal, for its volume, in our DFT code (8 atoms): 35 s on 8 vCPUs (AMD EPYC)."]}